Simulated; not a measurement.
{"formula": "Ba2CeNpO6", "space_group": "Fm-3m", "property": "Mössbauer parameters", "of": {"nucleus": "237Np"}, "method": {"name": "r²SCAN", "program": "dft", "known_error": "In our tests its isomer shifts missed 6 measured ones by 6 mm/s on average, of a range of 92."}, "notes": ["The parameters are for atoms at rest. They are calculated with harder PAW data than usual. Velocities are for the γ ray of 59.54 keV. They are calculated without the U, on the structure and in the magnetic order that r²SCAN+U gave.", "The isomer shift is against NpAl₂, from the density at the nucleus by a straight line that is fitted to the measured shifts of 6 sites. So few sites, of which only one is in a metal, make the known error itself unsure. The one of Np(VI) was missed by 16 mm/s when it was left out of the fit.", "The remaining notes are on the crystal's structure and ground state.", "The ground state's moments on neptunium are the spins alone, without the orbital moments that spin–orbit coupling brings. The real moments on neptunium, and their order, may be quite different, or they may vanish.", "In our tests on UO₂, CeO₂ and CeF₃, the gap in r²SCAN+U was about 1 to 3 eV too narrow (against the measured gaps in Chen and Kaltsoyannis, J. Phys. Chem. C 126, 11426, 2022; Lukens et al., Chemical Science, 2023; and Itoh et al., Journal of Luminescence, 2009).", "With spin–orbit coupling a gap in r²SCAN+U is usually too narrow, so it needn't be nearer the real one than the gap without.", "r²SCAN+U can choose the wrong magnetic order, or give one to a crystal that really has none."], "caution": "The crystal's structure or ground state is in some doubt; see the notes after the results.", "values": {"sites": {"Np": {"isomer_shift_mm_per_s": -14, "quadrupole_coupling_mm_per_s": 0}}}, "structure": {"cell": {"a": 8.887}, "sites": [["Ba", "8c", 0.25, 0.25, 0.25], ["Ce", "4a", 0, 0, 0], ["Np", "4b", 0.5, 0.5, 0.5], ["O", "24e", 0.2507, 0, 0]], "relaxed_in": "r²SCAN+U (U = 1 eV on Ce and 1 eV on Np)", "starting_structure": "a guess, made by putting other elements into another crystal's structure, and relaxing or resizing it with learned potentials"}, "ground_state": {"method": "r²SCAN+U", "program": "dft", "energy_above_hull_meV_per_atom": 45, "magnetic_order": "ferromagnetic", "kind_of_order_is_decided_in_this_method": false}, "notes_on_the_results": {"notes": ["No hyperfine field is given, since at Np it usually comes mostly from the 5f electrons' orbital moment, which needs spin–orbit coupling.", "The remaining notes are on the crystal's structure and ground state.", "The magnetic order is undecided, since the lowest states are too close to rank with confidence.", "The gap depends on the order: in r²SCAN+U and on the same k-points, another state, with opposed spins and no net moment, has a gap that is 0.10 eV wider.", "The electrons with a U may settle in several states, and this is the lowest that a search found in this cell."]}, "run_times": {"this_property": ["r²SCAN single point, 2 runs (10 atoms, spin-polarised): 21 s (4×4×4 k-mesh) and 36 s (6×6×6 k-mesh) on 4 vCPUs (Intel Xeon).", "r²SCAN single point with electric field gradients (10 atoms, 6×6×6 k-mesh, spin-polarised, 800 eV cutoff): 87 s on 4 vCPUs (Intel Xeon).", "Together these used 9.6 vCPU-minutes."]}}